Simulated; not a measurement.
{"reaction": "P(NHtBu)3 → P(NHtBu)2 + NHtBu", "what": "Loss of NHtBu from tris(tert-butylamino)phosphine as a radical, in the gas", "ligands": {"NHtBu": "tert-butylamido"}, "about": "Each species is calculated as one uncharged molecule in vacuum, in its lowest form found, whatever its form in a real solid, liquid or vapour. Molecules are chosen to fill series, and some have never been made.", "series": ["Loss of NHtBu from M(NHtBu)3 as a radical, in the gas", "Loss of X from PX3 as a radical, in the gas", "Loss of NHtBu from P(NHtBu)Z2 as a radical, in the gas"], "method": {"program": "The DFT code, in Gaussian basis sets, with all electrons and scalar relativity (X2C).", "structures": "Shapes, conformers and spins were searched with the learned potential OrbMol-v2. The lowest few of each spin were then relaxed in PBE0-D3(BJ), which also gave the harmonic vibrations. That used x2c-TZVPPall on C and H, and the energies' basis on other atoms.", "energies": "Single points on those structures, each with a search for lower electronic states, in x2c-TZVPPall (quadruple zeta from K on) with added diffuse functions, and with no counterpoise correction. Open shells are unrestricted, and so is a singlet where that lowers it. Each species has the spin that is lowest in ωB97M-V, which is the main method. ωB97M(2) is a double hybrid.", "CCSD(T)": "On restricted Hartree–Fock orbitals, in x2c-TZVPPall, plus MP2's change on going to x2c-QZVPPall with added diffuse functions. Hf to Hg instead have cc-pwCVTZ-PP and cc-pwCVQZ-PP, with core potentials. The valence is correlated, with any shells just under it, and the rest is frozen. It isn't extrapolated to a complete basis.", "thermal_terms": "An ideal gas at 1 bar, of rigid rotors with PBE0-D3(BJ)'s unscaled harmonic vibrations. The entropy of modes under about 100 cm⁻¹ is damped by Grimme's formula. Only one conformer counts, so entropies and free energies of floppy molecules are rough. All the methods share these terms, and the spin–orbit shift.", "charges_and_bond_orders": "Intrinsic charges and spin populations come from the DFT code's own form of intrinsic atomic orbitals, and bond orders are Wiberg–Mayer indices in similar orbitals.", "spin_orbit_coupling": "Only degenerate radicals' first-order lowering is counted, from their PBE0 orbitals, or for a free atom from the DFT code's built-in PBE atom."}, "check_against_measurements": "This reaction counts as unchecked, as the check had too few cases like it. On 36 measured main-group bond enthalpies (nearly all to H, halogens or alkyls, and none of them to Ga or In), ωB97M-V is off by a mean of 10 kJ/mol (3.1%), and passes the marks that were set beforehand.", "check_of_the_search": "Of 139 random reactions that were searched again, with 2.5 times the effort and other random starts, 0 of 263 species and 2 of 32 saddles came out over 4 kJ/mol lower. The largest fall in a barrier was 41 kJ/mol (13%). The reaction enthalpies moved by a mean of 0.1 kJ/mol (0.04%). That leaves out 1 whose repeat hadn't ended.", "products_less_reactants": {"enthalpy_at_298_K_kJ_per_mol": {"ωB97M-V": 319.5, "PBE0-D3(BJ)": 299.9, "r²SCAN-D4": 282.7, "ωB97M(2)": 320.3, "CCSD(T)": 313.4}, "agreement": "The 5 values agree on its sign. They span 38 kJ/mol, or 12% of ωB97M-V's.", "its_parts_kJ_per_mol": {"ωB97M-V electronic energy": 332.1, "spin–orbit shift": 0.0, "PBE0-D3(BJ) zero-point energy": -14.8, "heating to 298 K": 2.2}, "PBE0-D3(BJ)_entropy_at_298_K_J_per_mol_K": 226, "ωB97M-V_Gibbs_energy_at_1_bar_kJ_per_mol": {"298 K": 252, "500 K": 204, "700 K": 157}, "D3(BJ)_dispersion's_part_of_PBE0's_value_kJ_per_mol": 25.1}, "the_broken_bond_in_PBE0-D3(BJ)": {"ligand": "NHtBu", "distances_Å": {"P–N": 1.715}, "bond_order": 0.9, "relaxed_force_constant_N_per_m": 281, "ligand's_intrinsic_charge_e": -0.3, "ligand's_Bader_charge_e": -0.7, "electronic_energy_to_part_the_unrelaxed_fragments_kJ_per_mol": 327, "their_relaxation_afterwards_kJ_per_mol": {"the rest": -8, "the ligand": -8}}, "ceilings_on_the_rate": {"method": "A rough ceiling, as no path was searched: the equilibrium constant, times the rate at which the two products would rejoin if every collision of hard spheres 5 Å across did so, and at most kT/h. A barrier to rejoining, a change of spin or the need to line up makes the real rate lower, perhaps by powers of ten. It's the forward rate alone, in the high-pressure limit, so a small molecule at a reactor's pressure can be far slower, and a surface far faster. The rates aren't checked against measurements, and an error of 10 kJ/mol changes one 8-fold at 300 °C. The methods share their entropies, whose error can be tenfold too, and isn't in the spread.", "200 °C": {"log10_of_the_rate_per_s": {"ωB97M-V": -13.5, "PBE0-D3(BJ)": -11.4, "r²SCAN-D4": -9.5, "ωB97M(2)": -13.6, "CCSD(T)": -12.9}, "spread_across_methods_in_powers_of_ten": 4.2, "in_ωB97M-V": {"set_by": "the products' parting", "ΔH_kJ_per_mol": 318, "log10_of_the_prefactor_of_exp(−ΔH/RT)_per_s": 21.6}}, "300 °C": {"log10_of_the_rate_per_s": {"ωB97M-V": -7.3, "PBE0-D3(BJ)": -5.6, "r²SCAN-D4": -4.0, "ωB97M(2)": -7.4, "CCSD(T)": -6.8}, "spread_across_methods_in_powers_of_ten": 3.4, "in_ωB97M-V": {"set_by": "the products' parting", "ΔH_kJ_per_mol": 317, "log10_of_the_prefactor_of_exp(−ΔH/RT)_per_s": 21.6}}, "400 °C": {"log10_of_the_rate_per_s": {"ωB97M-V": -3.0, "PBE0-D3(BJ)": -1.5, "r²SCAN-D4": -0.2, "ωB97M(2)": -3.1, "CCSD(T)": -2.5}, "spread_across_methods_in_powers_of_ten": 2.9, "in_ωB97M-V": {"set_by": "the products' parting", "ΔH_kJ_per_mol": 316, "log10_of_the_prefactor_of_exp(−ΔH/RT)_per_s": 21.5}}}, "species": [{"species": "P(NHtBu)3", "name": "tris(tert-butylamino)phosphine", "formula": "C12H30N3P", "spin": "singlet", "starts_relaxed": {"by the learned potential": 48, "by DFT, until clearly higher": 2}, "in_PBE0-D3(BJ)": {"bonds_to_the_centre": [{"ligand": "NHtBu", "count": 3, "distances_Å": {"P–N": 1.715}, "bond_order": 0.9, "relaxed_force_constant_N_per_m": 281, "ligand's_intrinsic_charge_e": -0.3}], "angles_degrees": {"N–P–N": [98]}, "centre's_charge_e": {"intrinsic": 0.91, "Bader": 2.09}, "dipole_moment_D": 0.18, "highest_filled_level_eV": -5.26, "orbital_gap_eV": 5.02, "zero_point_energy_kJ_per_mol": 1095.1, "entropy_at_298_K_J_per_mol_K": 608, "strongest_harmonic_infrared_bands_[cm⁻¹,km/mol]": [[553, 149], [1258, 262], [3040, 145], [3125, 190], [3133, 155]], "atoms_Å": "P 0.000 0.000 0.000; C 2.042 -2.527 -0.662; C 0.549 -2.542 -0.998; C -0.224 -3.183 0.147; C 0.321 -3.338 -2.276; N 0.023 -1.195 -1.230; H 2.422 -3.540 -0.509; H 2.613 -2.067 -1.472; H 2.220 -1.953 0.249; H -1.291 -3.216 -0.081; H -0.089 -2.619 1.072; H 0.126 -4.202 0.321; H -0.741 -3.366 -2.525; H 0.683 -4.362 -2.163; H 0.857 -2.884 -3.115; H 0.337 -0.792 -2.102; C 1.579 3.223 -1.883; C 1.569 2.162 -0.790; C 1.614 2.837 0.581; C 2.781 1.252 -0.951; N 0.352 1.367 -0.973; H 1.557 2.756 -2.869; H 2.474 3.844 -1.809; H 0.708 3.877 -1.794; H 1.600 2.087 1.374; H 2.519 3.439 0.695; H 0.750 3.492 0.715; H 2.785 0.472 -0.187; H 3.704 1.826 -0.851; H 2.773 0.772 -1.931; H -0.476 1.933 -1.094; C -1.784 1.708 2.025; C -2.369 0.451 1.395; C -3.845 0.670 1.092; C -2.213 -0.726 2.361; N -1.698 0.206 0.116; H -2.289 1.933 2.967; H -0.721 1.580 2.236; H -1.900 2.562 1.355; H -4.280 -0.217 0.624; H -4.402 0.872 2.009; H -3.974 1.513 0.411; H -2.733 -0.534 3.303; H -1.158 -0.899 2.582; H -2.624 -1.638 1.924; H -2.174 -0.478 -0.457"}}, {"species": "P(NHtBu)2", "name": "bis(tert-butylamido)phosphorus", "formula": "C8H20N2P", "spin": "doublet", "⟨S²⟩_in_ωB97M-V": 0.753, "starts_relaxed": {"by the learned potential": 32, "by DFT, until clearly higher": 2}, "in_PBE0-D3(BJ)": {"bonds_to_the_centre": [{"ligand": "NHtBu", "count": 1, "distances_Å": {"P–N": 1.694}, "bond_order": 1.12, "relaxed_force_constant_N_per_m": 401, "ligand's_intrinsic_charge_e": -0.2}, {"ligand": "NHtBu", "count": 1, "distances_Å": {"P–N": 1.715}, "bond_order": 0.98, "relaxed_force_constant_N_per_m": 328, "ligand's_intrinsic_charge_e": -0.28}], "angles_degrees": {"N–P–N": [98]}, "centre's_charge_e": {"intrinsic": 0.48, "Bader": 1.33}, "centre's_intrinsic_spin_population": 0.75, "dipole_moment_D": 1.57, "highest_filled_level_eV": -4.45, "orbital_gap_eV": 3.21, "zero_point_energy_kJ_per_mol": 728.4, "entropy_at_298_K_J_per_mol_K": 503, "strongest_harmonic_infrared_bands_[cm⁻¹,km/mol]": [[978, 73], [1242, 83], [3040, 96], [3124, 113], [3134, 112]], "atoms_Å": "P 0.000 0.000 0.000; C -0.810 2.436 2.376; C -0.434 0.971 2.604; C 1.073 0.851 2.799; C -1.156 0.437 3.835; N -0.840 0.158 1.463; H -0.311 2.817 1.483; H -1.888 2.540 2.236; H -0.515 3.054 3.227; H 1.615 1.230 1.930; H 1.360 -0.190 2.953; H 1.384 1.432 3.669; H -2.240 0.497 3.704; H -0.893 1.022 4.718; H -0.888 -0.606 4.014; H -1.821 -0.074 1.420; C -3.209 -0.486 -2.451; C -2.103 0.358 -1.833; C -2.713 1.469 -0.991; C -1.236 0.965 -2.935; N -1.313 -0.538 -0.964; H -2.789 -1.302 -3.046; H -3.840 -0.921 -1.673; H -3.833 0.119 -3.111; H -1.936 2.065 -0.509; H -3.362 1.057 -0.216; H -3.307 2.132 -1.621; H -1.821 1.623 -3.582; H -0.422 1.547 -2.498; H -0.798 0.180 -3.555; H -1.063 -1.379 -1.468"}}, {"species": "NHtBu", "name": "tert-butylaminyl radical", "formula": "C4H10N", "smiles": "CC(C)(C)[NH]", "spin": "doublet", "⟨S²⟩_in_ωB97M-V": 0.754}], "run_times": ["search over shapes, conformers and spins, with the learned potential OrbMol-v2, 3 runs (15 to 46 atoms): 44 to 423 s each on 4 vCPUs (AMD EPYC).", "PBE0-D3(BJ) relaxations and vibrations, in the DFT code, 2 runs (31 to 46 atoms): 244 to 494 s each on 16 vCPUs (AMD EPYC).", "single points in four functionals, with PBE0's charges and bond orders, in the DFT code, 2 runs (31 to 46 atoms): 122 to 392 s each on 16 vCPUs (AMD EPYC).", "PBE0-D3(BJ) relaxations and vibrations, in the DFT code (15 atoms): 48 s on 4 vCPUs (AMD EPYC).", "single points in four functionals, with PBE0's charges and bond orders, in the DFT code (15 atoms): 65 s on 4 vCPUs (AMD EPYC).", "CCSD(T) in a triple-zeta basis, and MP2 in a quadruple-zeta one, in the DFT code, 2 runs (31 to 46 atoms): 85 to 174 s each on one H200.", "CCSD(T) in a triple-zeta basis, and MP2 in a quadruple-zeta one, in the DFT code (15 atoms): 133 s on 16 vCPUs (AMD EPYC).", "PBE0-D3(BJ) single points of the two unrelaxed fragments, in the DFT code (31 atoms): 15 s on 16 vCPUs (AMD EPYC)."]}